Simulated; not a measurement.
{"formula": "PtCu", "space_group": "R-3m", "property": "phonon-limited electrical resistivity", "method": {"name": "Harmonic phonons and their coupling to the electrons by linear response in PBEsol, with spin–orbit coupling, and then the Boltzmann equation, whose result our own script scales to the converged plasma energy", "program": "dft", "known_error": "In our tests on 16 heavy metals it gave 0.6 to 1.3 times the measured resistivities, and typically 0.85 times."}, "notes": ["The mesh of phonons stands for a supercell 12 Å wide. The electrons' smearing of 0.4 eV, with which the phonons were calculated, can hide a weak charge-density wave. For the sums over the Fermi surface, the phonons and their coupling were interpolated onto a much denser mesh.", "The resistivity that is given without an axis is the inverse of the conductivity's mean over directions, the mean free path is a mean too, and the plasma energy a root mean square.", "In our tests on 19 superconductors, which were without spin–orbit coupling, λ in PBEsol missed the value inferred from experiment by a factor of 1.4 on average.", "It's in PBEsol since the DFT code's linear response in r²SCAN doesn't take spin–orbit coupling."], "caution": "Some of these results are doubtful; see the notes after them.", "values": {"resistivity_300K_microohm_cm": 4.2, "resistivity_by_axis_300K_microohm_cm": {"a": 3.5, "c": 6.7}, "resistivity_rise_300K_percent_per_K": 0.36, "resistivity_77K_microohm_cm": 0.68, "resistivity_of_8nm_wire_along_best_of_three_axes_300K_microohm_cm": 8.3, "current_weighted_mean_free_path_300K_nm": 24, "drude_lifetime_300K_fs": 29, "electronic_thermal_conductivity_by_wiedemann_franz_300K_W_per_m_K": 180, "plasma_energy_eV": 6.4, "plasma_energy_by_axis_eV": {"a": 7.2, "c": 4.3}, "root_mean_square_fermi_speed_1e6_m_per_s": 0.71, "states_of_both_spins_at_fermi_level_per_eV_per_atom": 0.4, "electron_phonon_coupling_lambda": 0.15, "transport_electron_phonon_coupling": 0.15, "phonon_energy_below_which_half_of_the_transport_coupling_lies_meV": 17, "phonon_energy_below_which_half_of_the_resistivity_at_77K_lies_meV": 15}, "structure": {"cell": {"a": 2.72, "c": 12.748}, "sites": [["Pt", "3a", 0, 0, 0], ["Cu", "3b", 0, 0, 0.5]], "relaxed_in": "r²SCAN", "starting_structure": "a calculated one from the Materials Project"}, "ground_state": {"method": "r²SCAN", "program": "dft", "energy_above_hull_meV_per_atom": 0, "magnetic_order": "none"}, "notes_on_the_results": {"notes": ["The values aren't for the structure given, but for the one to which it relaxes again in PBEsol without spin–orbit coupling, where its volume is 1.6% smaller.", "In μΩ cm, the resistivity is 1207 times the transport coupling, λ_tr, over the square of the plasma energy in eV, times 0.96 for how fully 300 K excites the phonons, and times 0.95 for the rest: the current favours the states that scatter least, and the bands change within kT of the Fermi level. The rise with temperature and the value at 77 K are by Ziman's formula, which at 77 K lay 10 to 80% above the full Boltzmann equation in our tests.", "The wire is a square one along a, the best of three directions at right angles, whose walls scatter every electron diffusely. Wires in other directions may differ: in our two tests on cubic metals, they gave up to 7% more in NiAl, and about twice as much in ReO₃.", "The mean free path isn't scaled to the converged plasma energy, and its convergence with the mesh for the Fermi surface wasn't checked. With an eighth of the points on the mesh for the Fermi surface, the resistivity comes out within 1%, and changes by up to 2% along single directions, and the wire's differs by 3%. The full mesh's density of states is within 3% of the converged one. The phonons' own mesh wasn't refined. The phonons were calculated directly at none of the wavevectors that would double the primitive cell, so an instability there could be missed.", "The remaining notes are on the crystal's structure and ground state.", "Learned potentials relaxed some other structures of this formula and put them higher, and DFT didn't calculate them, so one may still be lower."]}, "run_times": {"this_property": ["PBEsol single point (2 atoms, 338 k-points): 4 s on 4 vCPUs (AMD EPYC).", "PBEsol relaxation, 2 runs (2 atoms, 6 steps): 10 s (4,000 k-points) and 24 s (8,788 k-points) on 4 vCPUs (AMD EPYC).", "PBEsol+SOC DFPT electron–phonon coupling with its ground state, Boltzmann resistivity and Eliashberg equations (2 atoms, 1,323 k-points, 49-point q-mesh, 49,000-point fine k- and q-mesh): 43 min on 60 vCPUs (Intel Xeon).", "Together these used 43 vCPU-hours."]}}